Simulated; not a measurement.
{"formula": "Ca3MgO4", "space_group": "Cmmm", "property": "point defect", "of": {"defect": "Tb on Ca's site", "site": ["Ca", "4f", 0.25, 0.25, 0.5]}, "method": {"name": "HSE06 supercell at one k-point, with the atoms held where r²SCAN left them after a search in PBEsol, and corrected for its size, with the 4f electrons of Tb held in the core, as many as Tb³⁺ has", "program": "VASP 6.6.1, with our DFT code for the band gap and the permittivities, and pydefect 0.10.1 for the correction", "known_error": "This sort of defect wasn't checked systematically, but donors' levels deeper than 0.1 eV were 0.3 eV from measured ones on average, and anion vacancies' 0.5 eV; any level at which the 4f shell of Tb gains or loses an electron is missing, and so is any charge that needs one."}, "notes": ["Charges from +1 to −1 were calculated, in a supercell of 72 atoms whose images lie 9.9 Å apart. There, at one mean-value k-point, away from Γ, VASP relaxed twelve defect structures with PBEsol, and then, with r²SCAN, the best at each charge that the defect held. A relaxation stops, often at its first step in the second functional, once it is predicted to gain under 4 meV more in the first or 8 meV in the second, and that gain is counted. One that runs out of steps may have up to 50 meV left. The size correction (after Kumagai and Oba) uses a static permittivity of 16.3 to 19.0 by axis. Of two sites it is on the one that is lowest at a charge of +1, by 0.26 eV in PBEsol. Its other charges were started only there, and on another site its levels may differ.", "Only the nearest neighbours are listed, so longer bonds may be left out.", "The remaining notes are on the crystal's structure and ground state.", "The gap in r²SCAN is typically 20 to 30% too narrow, by our tests."], "caution": "Some of these results are doubtful; see the notes after them.", "structure": {"cell": {"a": 6.602, "b": 9.329, "c": 3.302}, "sites": [["Ca", "2a", 0, 0, 0], ["Ca", "4f", 0.25, 0.25, 0.5], ["Mg", "2b", 0.5, 0, 0], ["O", "4h", 0.2641, 0, 0.5], ["O", "4i", 0, 0.2577, 0]], "relaxed_in": "r²SCAN", "starting_structure": "a calculated one from the Alexandria database"}, "values": {"host_band_gap_eV": 5.61, "stable_charges": [1, 0], "further_charges_may_be_stable": true, "transition_levels": [{"charges": "+1/0", "above_valence_band_eV": null, "below_conduction_band_eV": null}]}, "ground_state": {"method": "r²SCAN", "program": "our DFT code", "energy_above_hull_meV_per_atom": 85, "magnetic_order": "none"}, "notes_on_the_results": {"notes": ["VASP then ran HSE06 on three of the defect's structures and on the perfect cell, with the atoms held. Those are the states that were stable in r²SCAN or might become so, and the hybrid hasn't tested any other charge. The valence-band top is the perfect cell's highest level, moved by r²SCAN's step from its k-point to the true top, and the gap of 5.6 eV is HSE06's by our DFT code.", "As the Fermi level rises through the gap, the defect's charge goes from +1 to 0. (+1/0) isn't settled: at a charge of 0, the study in r²SCAN, with self-interaction taken out, traps its electron, and the hybrid binds it less than that study does, and by under 0.6 eV if at all, on a structure from that study. It isn't known whether the defect can turn negative.", "Counting from the valence-band top, the study from r²SCAN's energies, in the same gap, has (+1/0) at 5.18 eV. That study's energy at a charge of 0 isn't plain r²SCAN's, whose self-interaction tends to spread a carrier. The trapped electron's energy is taken from its orbital, as calculated in the same structure without that carrier. Not all of that study's levels are settled.", "At a charge of +1, it has 6 O at 2.28 Å, where Ca had 6 O at 2.34 Å.", "With self-interaction taken out, the study in r²SCAN traps an electron 0.43 eV from the conduction-band bottom, at a charge of 0. Methods can differ by half an eV or more on such a carrier, even on one structure.", "The 4f electrons of Tb are held in the core, so any band edge, level or trapping that they would bring is left out. At a charge of −1 the extra electrons spread widely from each of the search's usual starting structures that settled in PBEsol, whose conduction band lies too low. So four distorted starting structures were relaxed again at a k-point where that band lies 0.42 eV higher. The lowest structure that kept those electrons localised was relaxed in r²SCAN at the usual k-point, and kept them there too.", "These further numbers aren't settled. A state at a charge of 0 isn't counted, since a carrier is bound less than in r²SCAN with its self-interaction taken out. If it is counted, then by HSE06's own states, at +1, 0 and −1, (+1/0) lies 0.13 eV below the conduction-band bottom.", "No starting structure put a second electron into the first one's distortion, so a state with two may lie lower than any here, which would deepen its level or add one.", "HSE06 often makes so wide a gap too narrow, by a few tenths of an eV or, in the widest, by over 2 eV, so levels may lie further from one edge or both than is given, and one just inside the true gap may be missed."]}, "run_times": {"this_property": ["Our DFT code, r²SCAN single point (8 atoms, 96 k-points): 4 s on 4 vCPUs (AMD EPYC).", "Our DFT code, HSE06 single point with band energies (8 atoms, 54 k-points, bands at 1 k-point): 13 s on 16 vCPUs (AMD EPYC).", "Our DFT code, r²SCAN single point with band energies (8 atoms, 225 k-points, bands at 4 k-points): 6 s on 4 vCPUs (AMD EPYC).", "Our DFT code, r²SCAN DFPT Γ-point phonons, permittivity and Born charges with their ground state (8 atoms, 96 k-points, further k-points of its own for the field's response): 14 s on 16 vCPUs (AMD EPYC).", "pydefect, finite-size charge corrections, 19 runs: 2 to 5 s each on 4 vCPUs (AMD EPYC), summing to 47 s.", "Its runs, timed or not, include those on the perfect crystal, and the semilocal search for the defect's structures."]}}